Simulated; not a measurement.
{"formula": "Li2AgSbS4", "space_group": "I-4", "property": "relaxed structure and formation energy", "method": {"name": "r²SCAN", "program": "dft", "known_error": "On compounds other than oxides and halides in our tests, it missed measured formation enthalpies by 0.06 eV per atom and volumes by 1.6% on average. Its competing phases and elements may have used any of our builds. Put on one zero, their energies agreed within 0.13 meV per atom in nine of ten, but about one magnetic run in fifty ended in another state."}, "notes": ["A learned potential took the relaxation's first steps, and DFT finished it. No distortion of lower symmetry was looked for, except any that an order of spins or orbitals brings, so the crystal may be unstable against one.", "The values with spin–orbit coupling rest on a further run, with no atom moved. All the others leave it out.", "The hull is built from a list of measured and predicted phases of these elements, in the same method. Most of those were relaxed by a learned potential and then loosely by DFT, which in a few left the potential's cell as it was.", "In our tests the cohesive energies of 22 transition metals missed by 0.4 eV per atom on average, and a compound carries its elements' errors in proportion.", "A label such as Li1 counts that element's sites, in the structure's order.", "The formation energy is relative to bcc Li, fcc Ag, rhombohedral Sb and orthorhombic S₈.", "Our list of phases has no other structure of this formula, so none was compared.", "r²SCAN puts Cu's and Ag's filled d levels too high, so such a compound's gap is typically 0.6 to 1.1 eV too narrow, and can close."], "values": {"formation_energy_eV_per_atom": -0.717, "energy_above_hull_meV_per_atom": 10, "cohesive_energy_eV_per_atom": 3.27, "band_gap_eV": 1.75, "gap_is_direct": true, "least_direct_gap_eV": 1.75, "density_g_per_cm3": 3.4, "volume_Å3_per_atom": 22.68, "magnetic_order": "none", "formation_energy_with_spin_orbit_eV_per_atom": -0.714, "band_gap_with_spin_orbit_eV": 1.74, "least_direct_gap_with_spin_orbit_eV": 1.74, "dimensions_of_bonding": 3, "is_polar": false, "nearest_neighbours_Å": {"Sb–S": 2.36, "Li–S": 2.42, "Ag–S": 2.54}, "neighbours": {"Li1": "4 S at 2.42 Å [LiS₄ tetrahedron]", "Li2": "4 S at 2.50 Å [LiS₄ tetrahedron, angles 107 to 114°]", "Ag": "4 S at 2.54 Å [AgS₄ tetrahedron]", "Sb": "4 S at 2.36 Å [SbS₄ tetrahedron]", "S": "1 Sb at 2.36 Å, 2 Li at 2.42 and 2.50 Å and 1 Ag at 2.54 Å"}, "shortest_distances_of_other_pairs_Å": {"Li–Li": 4.0, "Li–Ag": 4.0, "Li–Sb": 4.0, "Ag–Sb": 4.0}, "lowest_mixture_of_other_formulas": [{"formula": "Li3SbS4", "space_group": "Pmn2_1", "share_of_atoms": 0.667, "formation_energy_eV_per_atom": -0.995, "structure_is_from": "the Materials Project"}, {"formula": "Ag3SbS3", "space_group": "P2_1/c", "share_of_atoms": 0.194, "formation_energy_eV_per_atom": -0.218, "structure_is_from": "the Materials Project"}, {"formula": "AgS2", "space_group": "Pa-3", "share_of_atoms": 0.083, "formation_energy_eV_per_atom": -0.08, "structure_is_by_analogy": true}, {"formula": "AgSbS2", "space_group": "C2/c", "share_of_atoms": 0.056, "formation_energy_eV_per_atom": -0.264, "structure_is_from": "the Materials Project"}], "energy_above_that_mixture_meV_per_atom": 10}, "structure": {"cell": {"a": 5.679, "c": 11.249}, "sites": [["Li", "2a", 0, 0, 0], ["Li", "2c", 0, 0.5, 0.25], ["Ag", "2b", 0, 0, 0.5], ["Sb", "2d", 0, 0.5, 0.75], ["S", "8g", 0.2308, 0.2515, 0.8709]], "relaxed_in": "r²SCAN", "before_relaxation": {"source": "a calculated one from the Alexandria database", "space_group": "I-4", "cell": {"a": 5.712, "c": 11.393}, "sites": [["Li", "2a", 0, 0, 0], ["Li", "2c", 0, 0.5, 0.25], ["Ag", "2b", 0, 0, 0.5], ["Sb", "2d", 0, 0.5, 0.75], ["S", "8g", 0.2321, 0.2511, 0.871]]}}, "notes_on_the_results": {"notes": ["Through its 4 S, each Li shares corners with 4 Li (Li–S–Li 109°), 4 Ag and 4 Sb. Through its 4 S, Ag shares corners with 8 Li and 4 Sb. Through its 4 S, Sb shares corners with 8 Li and 4 Ag.", "No moments survive from a start with parallel spins.", "The band gap is direct, at Γ."]}, "run_times": {"relaxation_and_ground_state": ["The learned potential PET-MAD, first guess at the structure, which DFT may not use (8 atoms): 9 s on 4 vCPUs (Intel Xeon).", "r²SCAN single point, 3 runs (8 atoms): from 4 s (32 k-points) to 8 s (4×4×4 k-mesh, spin-polarised) on 4 vCPUs (AMD EPYC), summing to 19 s.", "r²SCAN relaxation (8 atoms, 4×4×4 k-mesh, 4 steps): 8 s on 4 vCPUs (AMD EPYC).", "r²SCAN single point with band energies, 2 runs (8 atoms, 4×4×4 k-mesh): 6 s (bands at 27 k-points) and 8 s (bands at 62 k-points) on 4 vCPUs (AMD EPYC).", "r²SCAN+SOC single point with band energies (8 atoms, 32 k-points, bands at 6 k-points): 7 s on 4 vCPUs (AMD EPYC).", "Together these used 3.8 vCPU-minutes."]}}